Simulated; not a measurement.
{"property": "adsorption energy beyond DFT", "adsorbate": "Cl", "adsorbate_name": "chlorine atom", "adsorbate_formula": "Cl", "surface": "bare Mo(110)", "series": ["Adsorption of single atoms on bare Mo(110), changing the element", "Adsorption of Cl on the close-packed faces of bare metals, changing the metal", "Adsorption of Cl on the metals, nitrides and oxides that meet in selective deposition, changing the surface"], "definition": "The energy of the slab with one adsorbate, less those of the relaxed clean slab and the free adsorbate, so that a negative one means binding. It has no zero-point, thermal or spin–orbit term.", "slab": "The slab was cut from the bulk crystal, with 4 atomic layers. The lowest 2 are held at the bulk's places. Its cell has 64 Mo, and one adsorbate on one side, which is 0.89 per nm².", "structures": "A value beyond DFT is from single points on r²SCAN+rVV10's lattice and structures, and not at its own minimum. The structure with the adsorbate is the lowest found in which it stays whole, from poses that learned potentials proposed. It is bonded to 3 Mo of the surface, in a hollow with no atom of the next layer beneath it.", "methods": {"RPA": "Exact exchange and the RPA's correlation on PBEsol's orbitals, with PAW, cutoffs of 570 eV for the orbitals and 200 eV for the response, and the DFT code's own corrections for that cutoff and for the mesh. It takes the whole slab, without spin, in a cell 22 Å high, with a shifted 2×2 mesh, and the free adsorbate in a box, spin-polarised, with 1 unpaired electron. The slab has Fermi–Dirac smearing of 0.1 eV.", "the functionals": "Plane-wave PAW DFT, with a dipole correction and Gaussian smearing of 0.2 eV, extrapolated to none. r²SCAN+rVV10 relaxed the slabs at a cutoff of 570 eV with a Γ-centred 3×3 mesh. rev-vdW-DF2, vdW-DF2 and RPBE each relaxed the lowest structure and its references again, with no search of its own (so a looser form may be lower in it) and with the slab scaled to its own lattice, at 510 eV (570 for vdW-DF2). The free adsorbate is in a box, at Γ with 0.01 eV of smearing. The DFT code's cutoffs are the middle of a smooth edge, and its single points have its search for lower electronic states. The slab's runs have no spin, and that with the adsorbate was tested for a magnetic state."}, "known_errors": {"beyond DFT": "This sort of face and adsorbate is unchecked against measurements. Against 14 measured energies of H, O, I, CH₃, CO and NO on late transition metals, RPA erred by 0.12 eV (6%) on average, which met our marks; r²SCAN+rVV10 erred by 0.54 eV (27%) in the same cases. In tests of convergence alone, a finer mesh or a higher response cutoff moved the RPA by 0.01 eV (1%) on average.", "the functionals": "Against 21 measured energies of atoms, CH₃, CO and NO on late transition metals, most at a higher coverage than ours, r²SCAN+rVV10 failed our check. It missed them by 0.55 eV on average (23% of their mean), always binding too strongly, and changes between like cases by 0.14 eV (38%). The other methods' errors in the energies were 20% in rev-vdW-DF2, 8% in vdW-DF2 and 8% in RPBE. For CO and NO alone r²SCAN+rVV10's error was 51%, and it put CO on another site on 4 of 5 metals where it is measured on top. None of those adsorbates had Cl. Against the RPA on its own structures, on Cu, Ru, Mo and TiN, r²SCAN+rVV10 bound molecules more strongly by 0.42 eV on average (44%, in 38 cases), and atoms and radicals by 0.45 eV (12%, in 17). rev-vdW-DF2 did so by 21% and 13%. In 70 random cases, two searches that were at least as thorough as this one differed by over 0.05 eV in five (by up to 1.2 eV, or about 50%), and in a sixth only one of them found a minimum with the molecule whole. So a lower structure is missed in a few per cent or more. In 25 cases, 1.3 to 2 times the area moved the energy by 0.02 eV on average (1%), and 0.19 at most. On ten metallic faces two more held layers moved CO's and O's energies by 0.06 eV on average (2%), and by 0.13 at most."}, "adsorption_energy_eV": {"RPA": -3.99, "r²SCAN+rVV10": -4.57, "rev-vdW-DF2": -4.43, "vdW-DF2": -3.87, "RPBE": -3.87}, "agreement": "All the methods agree on the sign.", "structure": {"about": "In Å, from the slab's nearest atom, with z along the outward normal.", "cell_ang": [[10.891, 0.0, 0.0], [-3.63, 10.268, 0.0], [0.0, 0.0, 24.0]], "adsorbate": ["Cl -1.33 0.94 1.89"], "nearest_atoms_of_the_slab": ["Mo 0.00 0.00 0.00", "Mo -1.01 2.64 -0.01", "Mo -2.82 0.07 -0.01", "Mo -3.77 2.67 -0.04", "Mo 1.76 2.62 -0.05", "Mo -1.88 -2.53 -0.05", "Mo -1.88 1.33 -2.16", "Mo 2.65 0.06 -0.04", "Mo 0.83 -2.52 -0.04", "Mo 0.83 1.34 -2.16"]}, "run_times": ["the RPA on PBEsol's orbitals, in the DFT code, 2 runs (64 to 65 atoms): 167 to 176 s each on one H200.", "the RPA on PBEsol's orbitals, for the free adsorbate, in the DFT code (1 atoms): 16 s on one H200."]}